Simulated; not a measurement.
{"material": "amorphous Hf₇₂Sr₂₈ oxynitride with 18% N", "nominal_atomic_percent": {"Hf": 27.93, "N": 11.02, "O": 50.19, "Sr": 10.86}, "how_its_cells_were_made": "The learned potential PET-MAD-S 1.6 cooled 6 melts of about 100 atoms (starting temperature 4500 K) at 99 K/ps, with its pressure corrected to DFT's, to 45% of their starting temperature, and then to 300 K in a few ps. VASP, in r²SCAN+rVV10 without spin, then relaxed each glass's atoms and volume at 0 K. Springs kept the hot anions from pairing. So fast a quench leaves more disorder than a real glass has, and the composition may really crystallise or unmix.", "cell": "Number 1 of 6. One cell's values scatter about the glass's.", "atoms_in_the_cell": {"Hf": 29, "N": 12, "O": 51, "Sr": 11}, "structure": {"method": "A learned potential's quench, last relaxed in r²SCAN+rVV10 by our DFT code.", "cubic_cell_side_angstrom": 11.295, "positions_angstrom": {"Hf": [[3.27, 3.57, 9.64], [9.36, 2.68, 11.26], [1.66, 0.96, 11.03], [8.75, 5.43, 9.81], [0.97, 5.19, 5.37], [10.22, 1.75, 5.53], [0.9, 8.62, 6.31], [9.45, 8.39, 9.19], [6.68, 8.07, 10.95], [5.98, 2.84, 0.14], [3.59, 6.59, 0.3], [6.69, 7.73, 6.98], [10.49, 11.28, 8.84], [3.71, 6.35, 6.72], [1.41, 9.07, 0.07], [7.17, 0.46, 6.29], [2.01, 0.26, 7.43], [0.25, 2.99, 8.17], [4.82, 1.13, 9.09], [8.21, 2.73, 8.25], [3.35, 8.18, 3.16], [8.12, 5.2, 1.69], [5.07, 5.57, 4.14], [7.5, 10.97, 9.67], [9.27, 9.45, 6.18], [0.2, 2.75, 2.8], [0.07, 5.91, 1.09], [10.53, 7.92, 3.29], [3.86, 9.06, 9.04]], "N": [[8.76, 10.13, 8.16], [7.42, 6.11, 0.03], [0.04, 4.63, 7.04], [0.9, 1.02, 9.18], [4.72, 8.03, 7.48], [3.11, 5.16, 5.11], [6.79, 1.08, 8.19], [0.38, 7.94, 1.59], [9.1, 0.82, 10.33], [7.73, 7.26, 8.77], [3.43, 1.91, 10.88], [7.87, 3.14, 1.39]], "O": [[1.34, 3.82, 9.6], [6.89, 9.7, 6.17], [2.21, 9.42, 7.62], [2.77, 10.49, 10.52], [7.65, 3.48, 10.15], [11.2, 2.13, 0.84], [9.82, 4.72, 0.38], [5.72, 9.8, 9.85], [10.64, 1.1, 3.65], [8.31, 7.7, 5.62], [3.87, 10.04, 3.18], [9.91, 3.52, 9.38], [9.1, 9.13, 2.81], [3.25, 2.12, 8.0], [4.03, 10.94, 8.01], [1.82, 5.73, 0.11], [1.05, 10.82, 1.12], [11.02, 9.63, 10.11], [10.3, 6.72, 10.1], [3.11, 8.4, 1.13], [1.96, 2.12, 3.2], [9.69, 6.23, 2.5], [11.09, 6.65, 4.83], [10.84, 9.31, 4.87], [5.03, 3.66, 3.9], [0.83, 4.68, 2.45], [0.06, 10.62, 7.04], [8.05, 4.69, 7.92], [4.04, 6.2, 2.32], [2.4, 7.9, 9.98], [9.88, 1.65, 7.68], [2.63, 0.23, 5.6], [10.5, 8.11, 7.41], [6.08, 8.79, 1.33], [4.45, 4.6, 11.2], [3.52, 5.26, 8.36], [8.32, 9.31, 10.76], [5.67, 0.88, 5.19], [4.81, 7.7, 4.45], [2.01, 8.58, 4.56], [5.3, 3.09, 9.27], [10.68, 3.58, 4.55], [8.96, 0.04, 5.42], [1.75, 6.82, 6.72], [8.2, 2.47, 6.0], [4.89, 7.35, 10.27], [5.24, 2.03, 1.74], [0.79, 1.91, 6.43], [6.14, 0.93, 10.76], [6.98, 5.72, 3.31], [5.84, 5.95, 6.18]], "Sr": [[5.83, 5.4, 9.05], [7.01, 8.33, 3.45], [9.83, 10.56, 1.09], [1.44, 10.97, 3.64], [9.01, 5.3, 5.71], [1.03, 6.15, 8.9], [4.4, 9.98, 5.64], [4.64, 10.86, 1.04], [3.35, 3.67, 2.03], [3.54, 2.46, 5.41], [6.8, 2.27, 3.51]]}}, "density": {"method": "The volume that VASP's r²SCAN+rVV10 gave after the learned potential's quench.", "known_error": "It was 4% from the measured density (root mean square) in 45 oxide glasses and dense films.", "g_per_cm3": 8.21}, "thermal_conductivity": {"method": "Calculated by the harmonic theory of Allen and Feldman, in r²SCAN+rVV10 without spin, by our plane-wave PAW DFT code. That relaxed the cell's atoms again at its volume, to 0.003 eV/Å, and found its force constants by perturbation theory, at 500 eV and Γ. They were interpolated to 4×4×4 wavevectors, with the long-ranged forces of the Born charges. A mode's diffusivity sums its couplings to the others by the heat flux, and we gave that sum's delta function a Gaussian's standard deviation of 0.99 meV, which is four spacings of the lower half of the modes. The modes have Bose–Einstein statistics, and the structure is frozen at every temperature. Anharmonicity, the long free paths of sound waves, any electrons' heat and a film's interfaces are left out.", "known_error": "It usually reads low, and it failed its check on films. For about 55 bulk oxide glasses at room temperature, it gave a median 0.8 of the measured value, and 0.65 to 1.1 for eight in ten. About a quarter of those were measured as diffusivities, which we multiplied by our own heat capacities. For 19 oxide and nitride films the median was 0.8 too, but that range was 0.5 to 1.6, and it predicted the changes between one laboratory's films no better than assuming none. In–Zn and In–Ga–Zn oxides read 0.45 to 0.75, and no oxide of Hf or Zr could be checked. Other temperatures are nearly unchecked, and the cold values can be much lower still, as Si₃N₄'s was at 100 K.", "at_300_k_w_per_m_k": 0.747, "along_x_y_and_z_at_300_k_w_per_m_k": [0.766, 0.807, 0.667], "by_temperature_w_per_m_k": {"100 K": 0.397, "150 K": 0.53, "200 K": 0.627, "250 K": 0.697, "300 K": 0.747, "400 K": 0.808, "500 K": 0.841, "600 K": 0.862}}, "dielectric_response": {"method": "Perturbation theory in r²SCAN+rVV10 by our DFT code, on a shifted 2×2×2 mesh, with the ions' part from the harmonic modes at Γ. One soft mode can dominate that part in a cell.", "known_error": "These weren't themselves checked against measurements. In 356 oxide cells both constants were a median 2% above those of a method in VASP, whose static constant erred by about 25% against measured oxides. That one was 1.6 to 1.8 times too high for five of nine films with much La or Zr, and only 0.4 to 0.6 of the four highest measured constants, those of Nb₂O₅, SrTa₂O₆, LaLuO₃ and a bismuth borate.", "electronic_dielectric_constant": 4.49, "static_dielectric_constant": 18.9, "mean_born_charges_e": {"Hf": 4.64, "N": -3.08, "O": -2.48, "Sr": 2.6}}, "run_times": ["r²SCAN+rVV10 relaxation, perturbation theory with a field and Allen–Feldman sums in our DFT code (103 atoms): 992 s on 16 vCPUs (AMD EPYC)."]}